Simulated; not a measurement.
{"film": "amorphous In–Zn oxide (In:Zn = 2:1)", "defect": "one added H", "method": "Plane-wave PAW DFT in VASP 6.6.1, with the potentials In_d, Ga_d_GW, Zn, O and H, at 450 eV, in a periodic amorphous cell of about 72 metal atoms, made self-consistent at the one k-point (¼, ¼, ¼). Each run begins with a rough one in PBEsol, which in a charged cell gives a BRMIX warning, as it starts from neutral atoms. Every run is a single point at a structure that r²SCAN relaxed in our DFT code, in a cell that a learned potential had quenched. A defect's structure is a minimum from a search about one site. It needn't be the lowest there, nor its charge the stable one. The cell has one defect for about 100 O, and a uniform background cancels any charge. Its O are matched to the perfect film's by the least movement, which also names any vacant site, and a distance from the defect is from the nearest of that site and its H. r²SCAN and LAK are meta-GGAs, and HSE06 is a screened hybrid. A quadrupole coupling, as NMR sees it, is C_Q = eQV_zz/h, where V_zz is the largest principal value in size of the electric field gradient at the nucleus, with the atoms at rest and no spin. η is that tensor's asymmetry, from 0 to 1, and near 1 the sign of C_Q means little. Q is 2.85783 for ²H, −25.58 for ¹⁷O, 772 for ¹¹⁵In, 107 for ⁷¹Ga and 122 for ⁶⁷Zn, in mb (Pyykkö, Mol. Phys. 116, 1328, 2018), the last good to 8%. The cores are frozen, so their polarisation is left out. The atoms described are any H, any hydroxyl's O, the nearest metal to any H on metal and, where electrons are trapped, the nearby metal or pair of metals whose spheres gain most s electrons in r²SCAN. Beside an H, those must also match the metals that hold the electrons in our DFT code. If that leaves no O or no metal, the most changed one is added, which is that within 4 Å whose 1s level the defect moves most, up or down. In, Ga and Zn count as bonded to O within 2.65, 2.35 and 2.5 Å, and to H within 2.45, 2.2 and 2.25, and H to O within 1.3.", "film's_making": "The film is modelled by 8 cubic, periodic and stoichiometric cells of 168 atoms, with no surface and no hydrogen of their own. A learned potential cooled each from a melt, at 30 K/ps from 1,900 to 700 K, at no pressure. Most compositions were cooled more slowly, but those like this one then tend to crystallise. r²SCAN relaxed the cells to zero pressure, though a cube keeps a shear stress of about 1 GPa, and aged them: it put a vacancy (neutral, and +2) or a proton at each O, or a hydride beside each metal atom, relaxed, undid that and relaxed again, and kept any form that was over 0.04 eV lower with no O–O or metal–metal bond. A wider search can still find lower ones. A sputtered or ALD film isn't made so, and its structure may differ.", "known_errors": "Against PySCF's r²SCAN with all electrons in 11 small molecules, the gradients at In, Ga and Zn were on average 10 to 12% too small with the usual potentials, and 2 to 4% with semicore ones, which free the next s and p shells. With either they were about 4% too small at O, and 3% too large at H. In four cells of amorphous InGaZnO₄, semicore potentials raised In's by 10%, Ga's by 9% and Zn's by 4%. No value here is corrected for that. In five defects' cells with the usual potentials, a cutoff of 600 eV or four k-points moved an element's in r²SCAN by under 1% on average. No larger cell was tried, and no second code has repeated a film.", "lab_check": "Against seven measured couplings of Zn, Ga and O in crystalline oxides and hydroxides, r²SCAN's median miss was 20%, which misses our bar of 15%, LAK's 20% and HSE06's 18%. r²SCAN's were 20 to 26% too small at three Ga, 43% at the one Zn, and up to 17% too large at three O. With semicore potentials, which we tried afterwards, its median miss was 18%. We found none at In or H, or in a film.", "series": "Quadrupole couplings: added H atoms in amorphous In–Zn oxide (In:Zn = 2:1)", "cell": {"name": "cell 6, site 112", "atoms_with_no_defect": "In48 Zn24 O96", "side_Å": 13.01, "film's_density_g/cm³": 6.48}, "charge": "+1", "hydrogen_is": "a hydroxyl", "atoms_within_4_Å_of_the_defect_or_described_below,_by_their_numbers_in_this_cell,_xyz_in_Å": "H 168: 0.00 0.00 0.00; O 124: 0.27 0.46 -0.83; O 119: -0.48 -0.36 1.67; Zn 64: 1.30 0.29 2.03; In 37: 0.33 -0.79 -2.49; In 25: 0.47 2.58 -0.51; In 26: -2.28 0.53 1.29; O 141: 2.06 -1.46 1.31; O 145: -1.43 2.42 0.61; O 156: 1.84 1.98 1.19; Zn 48: 2.79 -1.08 -0.43; O 144: 1.61 -2.25 -1.71; O 72: -2.65 -1.76 0.81; O 107: -1.11 -2.23 -2.16; In 36: -1.08 -2.31 2.15; Zn 50: -2.62 -2.14 -1.06; O 112: -3.56 1.11 -0.21; Zn 60: 3.40 1.68 -0.06; O 114: 0.02 -3.71 0.89; O 88: 2.32 2.67 -1.52; O 83: -1.07 3.24 -1.94; O 87: 3.69 0.26 -1.43; O 116: -0.97 0.31 -3.86", "about_this_form": ["The film doesn't go back once this defect is undone, so its changes include a lasting rearrangement."], "nuclei": [{"nucleus": "²H of atom 168", "is": "a hydroxyl's H", "neighbours_(and_how_many_O_each_metal_has)": "nearest O at 0.989 and 1.77 Å; its O has In at 2.07 Å (5 O), In at 2.15 Å (6 O)", "C_Q_MHz": {"r²SCAN": 0.218, "LAK": 0.216, "HSE06": 0.218}, "η": {"r²SCAN": 0.07, "LAK": 0.07, "HSE06": 0.07}}, {"nucleus": "¹⁷O of atom 124", "is": "a hydroxyl's O", "neighbours_(and_how_many_O_each_metal_has)": "In at 2.07 Å (5 O), In at 2.15 Å (6 O); H at 0.989 Å", "from_the_defect_Å": 0.99, "in_the_perfect_film": "Zn at 1.96 Å (4 O), In at 2.04 Å (5 O), In at 2.13 Å (6 O)", "moved_from_there_Å": 0.18, "in_the_perfect_film_in_r²SCAN": {"C_Q_MHz": 3.05, "η": 0.64}, "C_Q_MHz": {"r²SCAN": 6.04, "LAK": 5.82, "HSE06": 6.28}, "η": {"r²SCAN": 0.85, "LAK": 1.0, "HSE06": 0.79}}, {"nucleus": "¹¹⁵In of atom 37", "is": "the most changed metal within 4 Å", "neighbours": "O at 2.07, 2.07, 2.08, 2.09 and 2.18 Å; nearest metal Zn at 3.22 Å", "from_the_defect_Å": 2.63, "in_the_perfect_film": "O at 2.04, 2.09, 2.09, 2.12 and 2.22 Å; nearest metal Zn at 3.18 Å", "moved_from_there_Å": 0.12, "in_the_perfect_film_in_r²SCAN": {"C_Q_MHz": -108, "η": 0.92}, "C_Q_MHz": {"r²SCAN": 169, "LAK": 170, "HSE06": 180}, "η": {"r²SCAN": 0.63, "LAK": 0.63, "HSE06": 0.64}}], "other_atoms_within_4_Å": {"columns": "the atom (and its neighbours), its distance from the defect in Å, C_Q in MHz in the perfect film in r²SCAN, the same here in r²SCAN, LAK and HSE06, and η here in r²SCAN", "rows": ["O 119 (In2Zn, was In3Zn) 1.77 2.25 4.12 3.71 4.41 0.17", "Zn 64 (4 O) 2.43 -12.8 -14.5 -14.8 -14.9 0.66", "In 25 (6 O) 2.67 123 -130 -130 -137 0.63", "In 26 (5 O) 2.67 -228 -261 -258 -275 0.92", "O 141 (InZn3) 2.84 4.08 4.70 4.50 4.84 0.36", "O 145 (In4) 2.88 -2.65 2.45 2.27 2.59 0.78", "O 156 (InZn3) 2.95 -2.25 -2.20 -2.09 -2.25 0.47", "Zn 48 (5 O, was 4 O) 3.02 -26.1 -30.1 -30.6 -31.5 0.79", "O 144 (In3Zn) 3.25 2.45 1.72 1.52 1.87 0.71", "O 72 (In3Zn) 3.28 3.39 2.63 2.52 2.74 0.83", "O 107 (In2Zn) 3.30 -4.01 4.05 3.77 4.30 0.91", "In 36 (5 O) 3.33 221 -207 -204 -219 0.74", "Zn 50 (4 O) 3.54 22.8 23.4 23.7 23.9 0.77", "O 112 (In3) 3.74 5.07 5.05 4.51 5.40 0.20", "Zn 60 (5 O, was 4 O) 3.79 20.9 19.7 20.2 20.0 0.47", "O 114 (In4) 3.82 2.34 -1.46 -1.33 1.64 0.99", "O 88 (In2Zn2) 3.85 -2.92 -3.15 -2.92 -3.39 0.41", "O 83 (In3Zn) 3.92 2.15 2.17 2.14 2.21 0.49", "O 87 (Zn4) 3.96 3.24 3.27 3.16 3.39 0.26", "O 116 (In3Zn) 3.99 -3.03 -3.26 -3.05 -3.42 0.45"]}, "run_times": ["r²SCAN ground state, with core levels and field gradients, in VASP, 2 runs (168 to 169 atoms): 589 to 622 s each on 16 vCPUs (Intel Xeon).", "LAK ground state, with core levels and field gradients, in VASP (169 atoms): 813 s on 16 vCPUs (AMD EPYC).", "HSE06 ground state, with core levels and field gradients, in VASP (169 atoms): 2,964 s on 16 vCPUs (AMD EPYC)."]}